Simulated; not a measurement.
{"formula": "SnSi2As4", "space_group": "P-42m", "property": "lattice thermal conductivity", "of": {"temperature_K": 300}, "method": {"name": "the phonons' Boltzmann equation with three-phonon, four-phonon and isotope scattering but none by electrons, and wave-like tunnelling between branches, on forces from r²SCAN", "program": "The DFT code, phono3py 4.13 and FourPhonon 1.3, with our own scripts for the force constants", "known_error": "In our test of r²SCAN near 300 K on 44 crystals that are bonded in three dimensions, it lay typically 13% above single crystals' measured values and 50% above polycrystals', and one in ten was off by a factor of 2. None of those was a metal or a magnet, or held hydrogen."}, "notes": ["Sn and Si are ordered here on sites with like surroundings, over which a real sample may mix them at random. The conductivity is the ordered model's. Scattering by disorder is left out, so the disordered alloy's may be several times lower, above all where it mixes unlike masses.", "The conductivity is a mean over directions, for the perfect lattice as it is at 0 K, whether or not that survives to this temperature.", "The force constants were fitted to the forces in 148 randomly displaced supercells, without the long-range forces of Born charges, for which the crystal's gap in r²SCAN is too narrow.", "The strongest bonds set the cubic forces' share, which says little of a loosely held atom.", "The carriers' medians are weighted by the heat that each mode carries, and that of the free path needn't be the product of the other two. These medians follow whichever modes still carry the heat, so more scattering can raise them.", "Branches are counted from the lowest at each wavevector.", "The phonons' mesh has 1,859 wavevectors, and a listed mode's share of the heat is that of all its equivalent wavevectors together. The modes nearest Γ also stand for the longer waves that the mesh misses, so their shares, and those of the lowest frequencies, depend on the mesh.", "The grains' walls are taken to scatter every phonon. The values by axis within one grain include tunnelling.", "As calculated, the crystal has no gap, or one of under 0.1 eV. Heat that electrons carry, which is most of a good metal's, is left out, and so is their scattering of phonons.", "The heat capacity and the diffusivity too are the vibrations' alone.", "Wavevectors q are in the reciprocal axes of the conventional cell.", "The values leave out spin–orbit coupling."], "caution": "The crystal's structure or ground state is in some doubt; see the notes after the results.", "structure": {"cell": {"a": 5.406, "c": 5.717}, "sites": [["Sn", "1a", 0, 0, 0], ["Si", "2f", 0.5, 0, 0.5], ["As", "4n", 0.2889, 0.2889, 0.2479]], "relaxed_in": "r²SCAN", "starting_structure": "a calculated one from the Alexandria database"}, "values": {"conductivity_W_per_m_K": 12, "conductivity_by_axis_W_per_m_K": {"a": 14, "b": 14, "c": 8.8}, "isotopically_pure_conductivity_W_per_m_K": 13, "conductivity_in_100_nm_grains_W_per_m_K": 6.5, "conductivity_by_axis_within_one_100_nm_grain_W_per_m_K": {"a": 7.5, "b": 7.5, "c": 4.3}, "frequency_below_which_heat_is_carried_in_100_nm_grains_cm-1": {"50%": 64, "90%": 157}, "percent_of_heat_by_the_lowest_three_branches_in_100_nm_grains": 62, "lattice_thermal_diffusivity_mm2_per_s": 7.8, "isochoric_heat_capacity_MJ_per_m3_K": 1.58, "heat_carriers": {"median_free_path_nm": 80, "median_speed_km_per_s": 2.2, "median_lifetime_ps": 36, "percent_of_heat_capacity_that_carries_half_the_heat": 2.1}, "frequency_below_which_heat_is_carried_cm-1": {"50%": 53, "90%": 111}, "percent_of_heat_by_frequency_cm-1": {"0 to 20": 9, "20 to 40": 23, "40 to 60": 29, "60 to 80": 17, "80 to 100": 9, "100 to 120": 4, "120 to 140": 2, "140 to 160": 1, "160 to 180": 1, "over 180": 4}, "percent_of_heat_by_branch": {"1": 24, "2": 26, "3": 27, "4": 4, "5": 3, "6": 3, "7 to 21": 13}, "modes_that_carry_the_most_heat": [{"branch": 3, "at": "q = (1/13, 0, 0)", "equivalent_wavevectors": 4, "frequency_cm-1": 21, "speed_km_per_s": 4.3, "lifetime_ps": 250, "percent_of_heat": 3.5}, {"branch": 3, "at": "q = (1/13, 0, 1/11)", "equivalent_wavevectors": 8, "frequency_cm-1": 31, "speed_km_per_s": 4.2, "lifetime_ps": 78, "percent_of_heat": 1.9}, {"branch": 2, "at": "q = (1/13, 0, 0)", "equivalent_wavevectors": 4, "frequency_cm-1": 16, "speed_km_per_s": 3.2, "lifetime_ps": 240, "percent_of_heat": 1.9}, {"branch": 3, "at": "q = (0, 0, 1/11)", "equivalent_wavevectors": 2, "frequency_cm-1": 22, "speed_km_per_s": 4.2, "lifetime_ps": 230, "percent_of_heat": 1.7}, {"branch": 1, "at": "q = (1/13, 0, 1/11)", "equivalent_wavevectors": 8, "frequency_cm-1": 16, "speed_km_per_s": 2.2, "lifetime_ps": 240, "percent_of_heat": 1.7}, {"branch": 1, "at": "q = (1/13, 0, 0)", "equivalent_wavevectors": 4, "frequency_cm-1": 13, "speed_km_per_s": 2.6, "lifetime_ps": 300, "percent_of_heat": 1.6}, {"branch": 2, "at": "q = (1/13, 0, 1/11)", "equivalent_wavevectors": 8, "frequency_cm-1": 21, "speed_km_per_s": 3.0, "lifetime_ps": 120, "percent_of_heat": 1.5}, {"branch": 3, "at": "q = (2/13, 1/13, 1/11)", "equivalent_wavevectors": 16, "frequency_cm-1": 54, "speed_km_per_s": 4.2, "lifetime_ps": 42, "percent_of_heat": 1.5}], "heat_capacity_weighted_anharmonic_linewidth_percent_of_frequency": 0.56, "cubic_forces_at_classical_thermal_displacements_percent_of_harmonic": 16, "four_phonon_percent_of_heat_carrying_phonons_scattering": 7, "tunnelling_percent_of_conductivity": 0}, "ground_state": {"method": "r²SCAN", "program": "dft", "energy_above_hull_meV_per_atom": 69, "magnetic_order": "none"}, "notes_on_the_results": {"notes": ["The conductivity would be 8% higher without four-phonon scattering, and 2% lower in the relaxation-time approximation.", "Our own correction for the longest sound waves, which phono3py's mesh samples poorly, gives 8% of the conductivity.", "By the fitted force constants, the lowest optical mode at Γ is 77 cm⁻¹, with 57% of its kinetic energy on As, 32% on Sn and 10% on Si; and the lowest mode of the waves that double the cell, at A, is 41 cm⁻¹, with 51% of its kinetic energy on As and 42% on Sn. A mode can be low because its atoms are heavy, so these shares needn't show which atom is held most loosely.", "A separate calculation of its harmonic spectrum, by frozen waves, found no imaginary mode at its own wavevectors.", "The remaining notes are on the crystal's structure and ground state.", "In r²SCAN, a gap as narrow as this crystal's is often half the real one, or less."]}, "run_times": {"this_property": ["Drawing of randomly displaced supercells: 1 s on 4 vCPUs (Intel Xeon).", "r²SCAN single point, 152 runs: from 8 s (21 atoms, 40 k-points) to 27 s (35 atoms, 40 k-points) on 16 vCPUs, summing to 38 min.", "phono3py and FourPhonon, phonon Boltzmann transport with three-phonon scattering and randomly sampled four-phonon processes, after a fit of force constants to given forces (7 atoms, 1,859 three-phonon q-points): 4.5 min on 16 vCPUs (AMD EPYC).", "Together these used 11 vCPU-hours."]}}